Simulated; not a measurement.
{"series": "β-Hydride elimination from NHMe in MCl3(NHMe), in the gas", "what_changes": "the central atom, M", "about": "These values are gathered from the members' own records, and the series may have further members that aren't given here. A pair of members is compared in the methods that have both. The methods disagree on it if two put it in opposite orders, each by more than any stated margin, and it's otherwise too close to tell if one is within that margin. Signs are counted likewise. A percentage is null where the mean size is within the margin. Agreement between methods doesn't show that they're right.", "quantities": [{"quantity": "the reaction's enthalpy at 298 K, in kJ/mol", "methods_and_checks": ["Single points, in Gaussian bases, on PBE0-D3(BJ) structures, with shared vibrational and spin–orbit terms. CCSD(T) is in a triple-zeta basis, with MP2's correction to quadruple zeta. A member may never have been made. The check that follows covers only the members that are marked as within it. On 16 measured enthalpies of reductive elimination (of H2, CH4, SiH4 or a halogen, mostly from groups 13 and 14), ωB97M-V is off by a mean of 11 kJ/mol (3.7%), and passes the marks that were set beforehand."], "members": [{"member": "TiCl3(NHMe)", "ωB97M-V": 228.6, "PBE0-D3(BJ)": 251.0, "r²SCAN-D4": 252.5, "ωB97M(2)": 242.5, "CCSD(T)": 237.6}, {"member": "ZrCl3(NHMe)", "ωB97M-V": 235.3, "PBE0-D3(BJ)": 251.6, "r²SCAN-D4": 248.9, "ωB97M(2)": 241.1, "CCSD(T)": 235.3}, {"member": "HfCl3(NHMe)", "ωB97M-V": 233.1, "PBE0-D3(BJ)": 248.5, "r²SCAN-D4": 247.0, "ωB97M(2)": 239.4, "CCSD(T)": 236.6}, {"member": "SiCl3(NHMe)", "ωB97M-V": 183.9, "PBE0-D3(BJ)": 193.4, "r²SCAN-D4": 187.9, "ωB97M(2)": 182.9, "CCSD(T)": 177.1}, {"member": "GeCl3(NHMe)", "ωB97M-V": 128.8, "PBE0-D3(BJ)": 140.2, "r²SCAN-D4": 135.2, "ωB97M(2)": 131.9, "CCSD(T)": 127.3}, {"member": "SnCl3(NHMe)", "ωB97M-V": 108.9, "PBE0-D3(BJ)": 121.0, "r²SCAN-D4": 117.6, "ωB97M(2)": 113.0, "CCSD(T)": 109.0}], "agreement": {"margin": 4.0, "all methods": {"on_each_member's_sign": {"agree": 6, "disagree": 0}, "on_each_pair's_order": {"agree": 12, "disagree": 1, "too_close_to_tell": 2}}, "PBE0-D3(BJ) against ωB97M-V": {"on_each_member's_sign": {"agree": 6, "disagree": 0}, "on_each_pair's_order": {"agree": 12, "disagree": 0, "too_close_to_tell": 3}, "mean_difference": 14.5, "mean_absolute_difference_as_percent_of_the_mean_size": 7.8, "mean_absolute_difference_in_changes_between_members_as_percent_of_their_mean_size": 8.3}, "r²SCAN-D4 against ωB97M-V": {"on_each_member's_sign": {"agree": 6, "disagree": 0}, "on_each_pair's_order": {"agree": 12, "disagree": 1, "too_close_to_tell": 2}, "mean_difference": 11.7, "mean_absolute_difference_as_percent_of_the_mean_size": 6.3, "mean_absolute_difference_in_changes_between_members_as_percent_of_their_mean_size": 12.8}, "ωB97M(2) against ωB97M-V": {"on_each_member's_sign": {"agree": 6, "disagree": 0}, "on_each_pair's_order": {"agree": 12, "disagree": 0, "too_close_to_tell": 3}, "mean_difference": 5.37, "mean_absolute_difference_as_percent_of_the_mean_size": 3.1, "mean_absolute_difference_in_changes_between_members_as_percent_of_their_mean_size": 8.7}, "CCSD(T) against ωB97M-V": {"on_each_member's_sign": {"agree": 6, "disagree": 0}, "on_each_pair's_order": {"agree": 12, "disagree": 0, "too_close_to_tell": 3}, "mean_difference": 0.717, "mean_absolute_difference_as_percent_of_the_mean_size": 1.9, "mean_absolute_difference_in_changes_between_members_as_percent_of_their_mean_size": 9.5}}}, {"quantity": "the saddle point's enthalpy over the separate reactants at 298 K, in kJ/mol", "methods_and_checks": ["Single points, in Gaussian bases, on PBE0-D3(BJ) structures, with shared vibrational and spin–orbit terms. CCSD(T) is in a triple-zeta basis, with MP2's correction to quadruple zeta. A member may never have been made. The check that follows covers only the members that are marked as within it. A check on 9 measured activation energies (of β-hydride elimination from alkyls of B, Al and Ga, and of the decay of SiH4, Si2H6 and GeH4) missed its marks, as only 5 gave a saddle in PBE0. With ωB97M-V added for such saddles, 9 of the same cases give one, and ωB97M-V is off by a mean of 10 kJ/mol (6.3%), and most on Si2H6, whose saddle lies under its products. Its changes between like molecules are 83% off, and too few are clear for a verdict."], "members": [{"member": "TiCl3(NHMe)", "note": "In enthalpy the saddle lies below the separate products, so parting those takes more than this barrier.", "ωB97M-V": 203.3, "PBE0-D3(BJ)": 215.3, "r²SCAN-D4": 214.3, "ωB97M(2)": 211.9, "CCSD(T)": 207.4}, {"member": "ZrCl3(NHMe)", "note": "In enthalpy the saddle lies below the separate products, so parting those takes more than this barrier.", "ωB97M-V": 180.6, "PBE0-D3(BJ)": 191.6, "r²SCAN-D4": 186.0, "ωB97M(2)": 185.0, "CCSD(T)": 181.8}, {"member": "HfCl3(NHMe)", "note": "In enthalpy the saddle lies below the separate products, so parting those takes more than this barrier.", "ωB97M-V": 184.4, "PBE0-D3(BJ)": 193.3, "r²SCAN-D4": 188.7, "ωB97M(2)": 187.3, "CCSD(T)": 188.5}, {"member": "SiCl3(NHMe)", "ωB97M-V": 334.4, "PBE0-D3(BJ)": 325.6, "r²SCAN-D4": 318.3, "ωB97M(2)": 339.6, "CCSD(T)": 339.0}, {"member": "GeCl3(NHMe)", "ωB97M-V": 318.4, "PBE0-D3(BJ)": 309.8, "r²SCAN-D4": 298.5, "ωB97M(2)": 325.0, "CCSD(T)": 324.7}, {"member": "SnCl3(NHMe)", "ωB97M-V": 254.0, "PBE0-D3(BJ)": 248.0, "r²SCAN-D4": 234.6, "ωB97M(2)": 259.2, "CCSD(T)": 258.8}], "agreement": {"margin": 4.0, "all methods": {"on_each_member's_sign": {"agree": 6, "disagree": 0}, "on_each_pair's_order": {"agree": 14, "disagree": 0, "too_close_to_tell": 1}}, "PBE0-D3(BJ) against ωB97M-V": {"on_each_member's_sign": {"agree": 6, "disagree": 0}, "on_each_pair's_order": {"agree": 14, "disagree": 0, "too_close_to_tell": 1}, "mean_difference": 1.42, "mean_absolute_difference_as_percent_of_the_mean_size": 3.7, "mean_absolute_difference_in_changes_between_members_as_percent_of_their_mean_size": 14.5}, "r²SCAN-D4 against ωB97M-V": {"on_each_member's_sign": {"agree": 6, "disagree": 0}, "on_each_pair's_order": {"agree": 14, "disagree": 0, "too_close_to_tell": 1}, "mean_difference": -5.78, "mean_absolute_difference_as_percent_of_the_mean_size": 5.2, "mean_absolute_difference_in_changes_between_members_as_percent_of_their_mean_size": 20.4}, "ωB97M(2) against ωB97M-V": {"on_each_member's_sign": {"agree": 6, "disagree": 0}, "on_each_pair's_order": {"agree": 14, "disagree": 0, "too_close_to_tell": 1}, "mean_difference": 5.48, "mean_absolute_difference_as_percent_of_the_mean_size": 2.2, "mean_absolute_difference_in_changes_between_members_as_percent_of_their_mean_size": 2.9}, "CCSD(T) against ωB97M-V": {"on_each_member's_sign": {"agree": 6, "disagree": 0}, "on_each_pair's_order": {"agree": 14, "disagree": 0, "too_close_to_tell": 1}, "mean_difference": 4.18, "mean_absolute_difference_as_percent_of_the_mean_size": 1.7, "mean_absolute_difference_in_changes_between_members_as_percent_of_their_mean_size": 2.3}}}]}